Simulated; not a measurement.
{"formula": "Ga3AsSe3", "space_group": "Cm", "property": "infrared spectrum", "method": {"name": "r²SCAN+rVV10, from the harmonic vibrations at Γ and the Born charges, with the response to a field in r²SCAN", "program": "dft", "known_error": "In our tests of r²SCAN on 200 measured infrared and Raman lines of 41 crystals, half of the frequencies were within 1.6% and nine in ten within 7%, soft ones worst, but no intensity was compared with a measurement."}, "notes": ["By symmetry, the optical modes are 12A′ + 6A″, seen in both Raman and infrared spectra.", "Only a few kinds of bond are examined in naming a mode's motion, so it may also stretch others.", "The lines are at their harmonic, transverse frequencies. Stability away from Γ wasn't calculated. Intensities are areas, averaged over directions and for a mole of the formula as it's written. A relative one has the largest as 100. Brackets give the direction of the field that is absorbed. Only the main shares of the kinetic energy are given."], "caution": "The crystal's structure or ground state is in some doubt; see the notes after the results.", "values": {"infrared_active_lines": 18, "strongest_line_cm-1": 283, "its_intensity_km_per_mol": 247, "total_intensity_km_per_mol": 1368, "highest_polar_longitudinal_frequency_cm-1": 307, "lines": [{"frequency_cm-1": 44, "symmetry": "A″ (∥ b)", "relative_intensity": 4, "raman_active": true, "kinetic_energy": "Se 74%, Ga 16%"}, {"frequency_cm-1": 61, "symmetry": "A′ (⊥ b)", "relative_intensity": 1, "raman_active": true, "kinetic_energy": "Se 52%, Ga 39%"}, {"frequency_cm-1": 69, "symmetry": "A″ (∥ b)", "relative_intensity": 0, "raman_active": true, "kinetic_energy": "Ga 46%, Se 43%"}, {"frequency_cm-1": 78, "symmetry": "A″ (∥ b)", "relative_intensity": 1, "raman_active": true, "kinetic_energy": "Ga 56%, Se 33%"}, {"frequency_cm-1": 93, "symmetry": "A′ (⊥ b)", "relative_intensity": 0, "raman_active": true, "kinetic_energy": "Ga 48%, Se 46%"}, {"frequency_cm-1": 114, "symmetry": "A′ (⊥ b)", "relative_intensity": 7, "raman_active": true, "kinetic_energy": "Se 54%, Ga 33%"}, {"frequency_cm-1": 157, "symmetry": "A′ (⊥ b)", "relative_intensity": 13, "raman_active": true, "kinetic_energy": "Se 69%, Ga 29%"}, {"frequency_cm-1": 190, "symmetry": "A″ (∥ b)", "relative_intensity": 71, "raman_active": true, "kinetic_energy": "Se 54%, Ga 46%", "motion": "stretches Ga–Se"}, {"frequency_cm-1": 193, "symmetry": "A′ (⊥ b)", "relative_intensity": 3, "raman_active": true, "kinetic_energy": "Se 61%, As 28%"}, {"frequency_cm-1": 199, "symmetry": "A′ (⊥ b)", "relative_intensity": 17, "raman_active": true, "kinetic_energy": "Se 72%, Ga 18%"}, {"frequency_cm-1": 214, "symmetry": "A′ (⊥ b)", "relative_intensity": 50, "raman_active": true, "kinetic_energy": "Ga 64%, Se 36%", "motion": "stretches Ga–Se"}, {"frequency_cm-1": 215, "symmetry": "A″ (∥ b)", "relative_intensity": 54, "raman_active": true, "kinetic_energy": "Se 50%, Ga 49%", "motion": "stretches Ga–Se"}, {"frequency_cm-1": 242, "symmetry": "A′ (⊥ b)", "relative_intensity": 78, "raman_active": true, "kinetic_energy": "Ga 53%, As 26%, Se 21%", "motion": "stretches Ga–Se and Ga–As"}, {"frequency_cm-1": 256, "symmetry": "A′ (⊥ b)", "relative_intensity": 7, "raman_active": true, "kinetic_energy": "Ga 55%, As 25%, Se 21%", "motion": "stretches Ga–Se and Ga–As"}, {"frequency_cm-1": 258, "symmetry": "A″ (∥ b)", "relative_intensity": 68, "raman_active": true, "kinetic_energy": "As 53%, Ga 47%", "motion": "stretches Ga–As"}, {"frequency_cm-1": 266, "symmetry": "A′ (⊥ b)", "relative_intensity": 41, "raman_active": true, "kinetic_energy": "Ga 47%, As 40%", "motion": "stretches Ga–As"}, {"frequency_cm-1": 283, "symmetry": "A′ (⊥ b)", "relative_intensity": 100, "raman_active": true, "kinetic_energy": "Ga 60%, Se 34%", "motion": "stretches Ga–Se"}, {"frequency_cm-1": 296, "symmetry": "A′ (⊥ b)", "relative_intensity": 39, "raman_active": true, "kinetic_energy": "Ga 64%, Se 28%", "motion": "stretches Ga–Se"}]}, "structure": {"cell": {"a": 12.975, "b": 3.88, "c": 6.787, "beta": 99.2}, "sites": [["Ga", "2a", 0, 0, 0], ["Ga", "2a", 0.2313, 0, 0.7664], ["Ga", "2a", 0.4937, 0, 0.5056], ["As", "2a", 0.4231, 0, 0.8157], ["Se", "2a", 0.1821, 0, 0.0816], ["Se", "2a", 0.6821, 0, 0.5427], ["Se", "2a", 0.9213, 0, 0.3095]], "relaxed_in": "r²SCAN+rVV10", "starting_structure": "a calculated one, made by putting other elements into a structure from the Materials Project or the Crystallography Open Database and relaxing it with the learned potential PET-OMat"}, "ground_state": {"method": "r²SCAN+rVV10", "program": "dft", "energy_above_hull_meV_per_atom": 10, "magnetic_order": "none"}, "notes_on_the_results": {"notes": ["The Born charges, as means over directions and each element's atoms, are 2.46 for Ga, −1.79 for As and −1.86 for Se. A line's dipole needn't follow from the mean Born charges, since their principal values run from 1.98 to 2.95 for Ga and from −2.77 to −0.80 for Se.", "The remaining notes are on the crystal's structure and ground state.", "At its size, the gap in r²SCAN+rVV10 is typically 20 to 40% too narrow, by our tests, and can be under half the real one."]}, "run_times": {"this_property": ["r²SCAN+rVV10 finite-difference Γ-point phonons with their ground state (7 atoms, 128 k-points): 2.1 min on 16 vCPUs (Intel Xeon).", "r²SCAN DFPT permittivity and Born charges with their ground state (7 atoms, 128 k-points, 363-point k-mesh for the density and further k-points of its own for the field's response): 86 s on 16 vCPUs (AMD EPYC).", "Together these used 57 vCPU-minutes."]}}